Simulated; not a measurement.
{"formula": "BaAg2SnSe2S2", "space_group": "C2", "property": "large polarons", "method": {"name": "r²SCAN+rVV10, by Fröhlich's model and Feynman's solution of it, from the band masses, the Born charges and the vibrations at Γ, with the response to a field in r²SCAN", "program": "dft", "known_error": "In our tests on six simple semiconductors and halides, the electrons' coupling lay within 20% of the value that follows from measurements in five (listed by Devreese, arXiv:cond-mat/0004497) and was half of it in CuCl (whose measured phonon we took from memory), and holes, edges of d or f bands and compounds of Pb, Bi or Po weren't tested."}, "notes": ["Spin–orbit coupling is left out. Where an edge is made of the levels of Sn or Se, other than s levels, it can change that carrier's mass severalfold, and the other values change with the mass.", "Masses are in electron masses, at the polar phonons' energy from each band edge, and α is the Fröhlich coupling. The model leaves out short-range forces, which can trap a carrier whatever its α.", "Here k is in the reciprocal vectors of the cell that is given.", "The remaining notes are on the crystal's structure and ground state.", "r²SCAN+rVV10 puts Cu's and Ag's filled d levels too high, so such a compound's gap is typically 0.6 to 1.1 eV too narrow, and can close."], "caution": "Some of these results are doubtful; see the notes after them.", "structure": {"cell": {"a": 10.749, "b": 7.295, "c": 7, "beta": 130.13}, "sites": [["Ag", "4c", 0.183, 0, 0.1677], ["Ba", "2a", 0, 0.4966, 0], ["Sn", "2b", 0, 0.0166, 0.5], ["Se", "4c", 0.1719, 0.8072, 0.465], ["S", "4c", 0.1713, 0.2009, 0.8723]], "relaxed_in": "r²SCAN+rVV10", "starting_structure": "a calculated one from the Open Quantum Materials Database"}, "values": {"electron_frohlich_coupling": 1.0, "electron_polaron_binding_meV": 20, "electron_polaron_mass_m_e": 0.33, "hole_frohlich_coupling": 1.2, "hole_polaron_binding_meV": 24, "hole_polaron_mass_m_e": 0.51, "mean_longitudinal_polar_phonon_meV": 19}, "ground_state": {"method": "r²SCAN+rVV10", "program": "dft", "energy_above_hull_meV_per_atom": 4, "magnetic_order": "none"}, "notes_on_the_results": {"notes": ["ε∞ is 6.66 and ε₀ is 12.2, and 1/ε∞ − 1/ε₀, as a mean over directions, is 0.0678. The longitudinal polar modes that screen most lie between 9 and 43 meV. One mean stands for them only roughly.", "Electrons, at Γ: the conductivity mass is 0.28, and α uses ⟨√m⟩² = 0.29. Summed over the polar modes, α is 1.00, and with a mean phonon of 20 meV the length √(ħ/2mω) is 26.1 Å. The polaron is bound by 19.8 meV, and its mass is 0.33.", "Holes, at the zone-boundary point k = (1, 0, 0): the conductivity mass is 0.40, and α uses ⟨√m⟩² = 0.42. Summed over the polar modes, α is 1.20, and with a mean phonon of 20 meV the length √(ħ/2mω) is 21.6 Å. The polaron is bound by 23.9 meV, and its mass is 0.51.", "With so narrow a calculated gap, ε∞ and a light band's mass can be far off, and the polarons' values with them."]}, "run_times": {"this_property": ["r²SCAN+rVV10 finite-difference Γ-point phonons with their ground state (8 atoms, 108 k-points): 1.8 min on 16 vCPUs (AMD EPYC).", "r²SCAN DFPT permittivity and Born charges with their ground state (8 atoms, 108 k-points, further k-points of its own for the field's response): 39 s on 16 vCPUs (AMD EPYC).", "r²SCAN+rVV10 single point with band energies, 2 runs (8 atoms, 108 k-points, bands at 105 k-points): 9 to 12 s each on 16 vCPUs (AMD EPYC).", "Together these used 44 vCPU-minutes."]}}